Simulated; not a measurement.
{"material": "amorphous Sn₇₄Zn₂₆ oxide", "nominal_atomic_percent": {"O": 63.5, "Sn": 27.01, "Zn": 9.49}, "how_its_cells_were_made": "The learned potential PET-MAD-S 1.6 cooled 6 melts of about 100 atoms (starting temperature 3200 to 3800 K) at 71 to 85 K/ps, with its pressure corrected to DFT's, to 45% of their starting temperature, and then to 300 K in a few ps. VASP, in r²SCAN+rVV10 without spin, then relaxed each glass's atoms and volume at 0 K. Springs kept the hot anions from pairing. So fast a quench leaves more disorder than a real glass has, and the composition may really crystallise or unmix.", "cell": "Number 5 of 6. One cell's values scatter about the glass's.", "atoms_in_the_cell": {"O": 63, "Sn": 27, "Zn": 9}, "structure": {"method": "A learned potential's quench, last relaxed in r²SCAN+rVV10 by our DFT code.", "cubic_cell_side_angstrom": 10.773, "positions_angstrom": {"O": [[1.4, 2.05, 3.18], [4.91, 7.43, 6.74], [6.45, 5.66, 10.07], [8.18, 0.95, 0.5], [8.07, 8.43, 10.56], [5.49, 10.68, 10.13], [4.57, 7.42, 4.05], [6.52, 5.02, 7.42], [0.96, 7.12, 9.51], [2.01, 2.52, 7.08], [4.92, 2.9, 8.24], [10.72, 1.54, 10.77], [4.17, 0.58, 6.85], [2.17, 9.41, 6.48], [7.54, 5.35, 4.83], [6.1, 2.95, 0.33], [3.03, 7.65, 0.45], [7.38, 4.99, 2.0], [10.67, 9.33, 0.06], [4.71, 5.74, 2.01], [4.48, 9.02, 1.83], [7.17, 7.68, 7.92], [5.74, 9.89, 4.77], [2.64, 10.68, 0.89], [9.08, 2.91, 2.71], [3.75, 2.63, 4.98], [9.44, 8.33, 2.38], [0.53, 0.25, 8.38], [5.07, 0.82, 2.86], [2.59, 9.59, 9.16], [3.68, 4.76, 7.01], [1.62, 5.86, 1.47], [10.53, 10.47, 3.49], [1.65, 8.15, 3.07], [10.67, 8.3, 5.1], [7.46, 2.0, 8.31], [0.96, 4.06, 5.11], [1.9, 6.77, 6.35], [9.6, 6.43, 0.49], [6.25, 2.12, 5.55], [10.27, 5.78, 3.46], [6.8, 7.61, 2.35], [9.32, 2.49, 5.24], [1.31, 4.47, 9.28], [2.47, 5.72, 4.01], [3.48, 3.1, 2.13], [7.84, 10.28, 2.87], [2.96, 10.69, 4.05], [9.83, 5.34, 6.23], [5.45, 8.16, 9.81], [8.7, 3.57, 10.28], [8.84, 10.39, 8.83], [6.4, 10.29, 7.52], [10.55, 8.39, 7.78], [3.76, 4.53, 10.17], [0.61, 0.58, 5.94], [2.7, 1.43, 9.32], [7.87, 7.91, 5.33], [8.67, 10.51, 5.77], [4.99, 4.9, 4.73], [9.12, 6.15, 8.63], [10.04, 2.81, 8.09], [3.37, 6.79, 8.73]], "Sn": [[7.84, 2.9, 1.22], [10.0, 10.16, 7.14], [2.33, 5.92, 10.32], [1.18, 0.12, 10.29], [3.08, 1.13, 2.37], [6.94, 9.46, 9.19], [4.74, 0.83, 4.96], [5.24, 3.66, 6.33], [0.47, 6.14, 5.13], [2.32, 0.52, 7.44], [9.1, 1.63, 9.53], [0.08, 7.03, 2.02], [2.48, 3.67, 3.81], [6.18, 5.98, 3.46], [3.34, 7.18, 2.4], [7.53, 6.58, 0.72], [8.13, 6.28, 6.7], [6.0, 9.64, 2.84], [4.04, 9.34, 10.64], [1.92, 8.02, 7.96], [1.32, 9.69, 4.53], [0.16, 2.7, 6.35], [8.99, 9.16, 4.17], [2.94, 3.39, 8.68], [3.75, 6.3, 5.61], [5.43, 6.58, 8.53], [9.85, 7.78, 9.64]], "Zn": [[6.74, 3.7, 9.27], [9.11, 10.06, 1.18], [8.93, 4.24, 4.12], [6.29, 8.8, 6.27], [10.11, 4.55, 9.1], [10.22, 1.59, 3.47], [7.88, 1.53, 6.4], [5.51, 1.04, 8.42], [4.77, 4.09, 1.0]]}}, "density": {"method": "The volume that VASP's r²SCAN+rVV10 gave after the learned potential's quench.", "known_error": "It was 4% from the measured density (root mean square) in 45 oxide glasses and dense films.", "g_per_cm3": 6.38}, "thermal_conductivity": {"method": "Calculated by the harmonic theory of Allen and Feldman, in r²SCAN+rVV10 without spin, by our plane-wave PAW DFT code. That relaxed the cell's atoms again at its volume, to 0.003 eV/Å, and found its force constants by perturbation theory, at 500 eV and Γ. They were interpolated to 4×4×4 wavevectors, with the long-ranged forces of the Born charges. A mode's diffusivity sums its couplings to the others by the heat flux, and we gave that sum's delta function a Gaussian's standard deviation of 1.1 meV, which is four spacings of the lower half of the modes. The modes have Bose–Einstein statistics, and the structure is frozen at every temperature. Anharmonicity, the long free paths of sound waves, any electrons' heat and a film's interfaces are left out.", "known_error": "It usually reads low, and it failed its check on films. For about 55 bulk oxide glasses at room temperature, it gave a median 0.8 of the measured value, and 0.65 to 1.1 for eight in ten. About a quarter of those were measured as diffusivities, which we multiplied by our own heat capacities. For 19 oxide and nitride films the median was 0.8 too, but that range was 0.5 to 1.6, and it predicted the changes between one laboratory's films no better than assuming none. In–Zn and In–Ga–Zn oxides read 0.45 to 0.75, and no oxide of Hf or Zr could be checked. Other temperatures are nearly unchecked, and the cold values can be much lower still, as Si₃N₄'s was at 100 K.", "at_300_k_w_per_m_k": 0.792, "along_x_y_and_z_at_300_k_w_per_m_k": [0.799, 0.794, 0.784], "by_temperature_w_per_m_k": {"100 K": 0.427, "150 K": 0.572, "200 K": 0.673, "250 K": 0.743, "300 K": 0.792, "400 K": 0.851, "500 K": 0.884, "600 K": 0.903}}, "dielectric_response": {"method": "Perturbation theory in r²SCAN+rVV10 by our DFT code, on a shifted 2×2×2 mesh, with the ions' part from the harmonic modes at Γ. One soft mode can dominate that part in a cell.", "known_error": "These weren't themselves checked against measurements. In 356 oxide cells both constants were a median 2% above those of a method in VASP, whose static constant erred by about 25% against measured oxides. That one was 1.6 to 1.8 times too high for five of nine films with much La or Zr, and only 0.4 to 0.6 of the four highest measured constants, those of Nb₂O₅, SrTa₂O₆, LaLuO₃ and a bismuth borate.", "electronic_dielectric_constant": 4.33, "static_dielectric_constant": 14.2, "mean_born_charges_e": {"O": -2.06, "Sn": 4.02, "Zn": 2.33}}, "run_times": ["r²SCAN+rVV10 relaxation, perturbation theory with a field and Allen–Feldman sums in our DFT code (99 atoms): 606 s on 16 vCPUs (AMD EPYC)."]}